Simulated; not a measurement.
{"formula": "C5H5N2NaO4", "space_group": "P-1", "property": "electric field gradients and quadrupole couplings", "method": {"name": "r²SCAN+rVV10", "program": "dft", "known_error": "In our tests on 74 crystals, 83 quadrupole couplings of various elements lay typically 10% from the measured ones, and within 25% four times in five, though small ones can be far off."}, "notes": ["The gradients are for atoms at rest. Vzz is the tensor's principal value of largest size. A coupling is the size of eQVzz/h, for the isotope's tabulated quadrupole moment Q (Stone, IAEA, INDC(NDS)-0833, 2021). A site's number counts its element's sites in the structure's order.", "Our tests had no ²H, and no ¹⁴N in a molecule. Where water or a CH₃, NH₃ or NH₄ group turns, a measured coupling is an average, and can be far smaller.", "The remaining notes are on the crystal's structure and ground state.", "The gap in r²SCAN+rVV10 is typically 20 to 30% too narrow, by our tests."], "caution": "Some of these results are doubtful; see the notes after them.", "structure": {"cell": {"a": 3.508, "b": 10.077, "c": 10.629, "alpha": 108.53, "beta": 99.58, "gamma": 94.17}, "sites": [["Na", "2i", 0.2467, 0.1107, 0.4249], ["C", "2i", 0.3902, 0.2204, 0.163], ["C", "2i", 0.4081, 0.1719, 0.8702], ["C", "2i", 0.4338, 0.7071, 0.0247], ["C", "2i", 0.4417, 0.6819, 0.8878], ["C", "2i", 0.4395, 0.1669, 0.7379], ["O", "2i", 0.0896, 0.4627, 0.8227], ["O", "2i", 0.1829, 0.719, 0.513], ["O", "2i", 0.2752, 0.5356, 0.6678], ["O", "2i", 0.306, 0.0643, 0.6321], ["N", "2i", 0.2532, 0.1399, 0.2055], ["N", "2i", 0.2606, 0.5548, 0.7899], ["H", "2i", 0.0461, 0.6417, 0.4327], ["H", "2i", 0.2403, 0.6709, 0.5789], ["H", "2i", 0.2589, 0.0812, 0.8843], ["H", "2i", 0.2863, 0.6208, 0.0464], ["H", "2i", 0.4054, 0.738, 0.2703]], "relaxed_in": "r²SCAN+rVV10", "starting_structure": "a measured one from the Crystallography Open Database"}, "values": {"sites": {"Na": {"Vzz_1e21_V_per_m2": 0.27, "asymmetry": 0.93, "Vzz_axis": "at 44° to its shortest bond (to O)", "isotope": "23Na", "quadrupole_coupling_size_MHz": 0.673, "highest_NQR_line_MHz": 0.382}, "C1": {"Vzz_1e21_V_per_m2": -3.56, "asymmetry": 0.11}, "C2": {"Vzz_1e21_V_per_m2": 1.77, "asymmetry": 0.15}, "C3": {"Vzz_1e21_V_per_m2": 4.24, "asymmetry": 0.37}, "C4": {"Vzz_1e21_V_per_m2": 3.16, "asymmetry": 0.67}, "C5": {"Vzz_1e21_V_per_m2": 4.97, "asymmetry": 0.42}, "O1": {"Vzz_1e21_V_per_m2": 20.3, "asymmetry": 0.96, "isotope": "17O", "quadrupole_coupling_size_MHz": 12.5, "highest_NQR_line_MHz": 3.34}, "O2": {"Vzz_1e21_V_per_m2": -14.1, "asymmetry": 0.78, "isotope": "17O", "quadrupole_coupling_size_MHz": 8.7, "highest_NQR_line_MHz": 2.39}, "O3": {"Vzz_1e21_V_per_m2": 21.1, "asymmetry": 0.77, "isotope": "17O", "quadrupole_coupling_size_MHz": 13.0, "highest_NQR_line_MHz": 3.58}, "O4": {"Vzz_1e21_V_per_m2": -15.9, "asymmetry": 0.13, "isotope": "17O", "quadrupole_coupling_size_MHz": 9.85, "highest_NQR_line_MHz": 2.95}, "N1": {"Vzz_1e21_V_per_m2": -7.22, "asymmetry": 0.47, "isotope": "14N", "quadrupole_coupling_size_MHz": 3.57, "highest_NQR_line_MHz": 3.09}, "N2": {"Vzz_1e21_V_per_m2": 2.07, "asymmetry": 0.6, "isotope": "14N", "quadrupole_coupling_size_MHz": 1.02, "highest_NQR_line_MHz": 0.922}, "H1": {"Vzz_1e21_V_per_m2": 3.74, "asymmetry": 0.12, "isotope": "2H", "quadrupole_coupling_size_MHz": 0.258, "highest_NQR_line_MHz": 0.202}, "H2": {"Vzz_1e21_V_per_m2": 3.78, "asymmetry": 0.13, "isotope": "2H", "quadrupole_coupling_size_MHz": 0.262, "highest_NQR_line_MHz": 0.205}, "H3": {"Vzz_1e21_V_per_m2": 2.81, "asymmetry": 0.08, "isotope": "2H", "quadrupole_coupling_size_MHz": 0.194, "highest_NQR_line_MHz": 0.149}, "H4": {"Vzz_1e21_V_per_m2": 2.72, "asymmetry": 0.04, "isotope": "2H", "quadrupole_coupling_size_MHz": 0.188, "highest_NQR_line_MHz": 0.143}, "H5": {"Vzz_1e21_V_per_m2": 2.46, "asymmetry": 0.06, "isotope": "2H", "quadrupole_coupling_size_MHz": 0.17, "highest_NQR_line_MHz": 0.13}}}, "ground_state": {"method": "r²SCAN+rVV10", "program": "dft", "energy_above_hull_meV_per_atom": 417, "magnetic_order": "none"}, "notes_on_the_results": {"notes": ["Where the asymmetry is near 1, Vzz's sign and axis say little."]}, "run_times": {"this_property": ["r²SCAN+rVV10 single point with electric field gradients (34 atoms, 126 k-points): 20 s on 16 vCPUs (AMD EPYC)."]}}